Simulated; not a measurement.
{"step": "BHCl* → BH* + Cl*", "face": "Cu(111)", "about": "Part of a network of reactions for the thermal atomic layer deposition of Cu on itself. The slab was cut from the crystal at rev-vdW-DF2's lattice (a = 3.608 Å), and is 6.2 Å thick, with its lowest 50% of atoms held. In rev-vdW-DF2's tests of this slab with Cl, CO and an adatom, a finer k-mesh than the energies' moved an energy of adsorption by up to 0.02 eV (1.4%), a wider cell (where the site was the same) by 0.03 eV (2.2%), and more held layers by 0.04 eV (3.0%), where the percentages are of those energies' mean size.", "method": "Plane-wave PAW DFT in our DFT code. rev-vdW-DF2 made the structures and vibrations, from starts that learned potentials proposed, and r²SCAN+rVV10, optB88-vdW and RPBE are single points on those structures. optB88-vdW is close kin to rev-vdW-DF2, so their agreement shows little, and RPBE has no dispersion, so it binds large fragments too weakly. A star marks what is adsorbed. Each fragment is alone in its cell on a clean face, where a film that grows is crowded and rough. Energies are electronic, with no zero-point energy unless they say so. The slab is Cu64, with its lowest 32 atoms held, in a cell of 0.90 nm² by 22.5 Å, with a dipole correction. Its k-mesh is 2×2 shifted for structures and 4×4 shifted for energies, which are extrapolated from a Gaussian smearing of 0.2 eV. Each energy had a search for lower electronic states. rev-vdW-DF2's also tested for a magnet, and the other methods have spin only where it found one. Wavenumbers are with the slab held still, so by the reduced mass the stretch of a bond to one of its atoms is too low, by up to about half where that atom is much the lighter. Reactants and products are each at their lowest found, and apart, from runs that aren't among those timed here. Atoms count as bonded within 1.22 times the sum of their covalent radii plus 0.1 Å, and hollows of different stacking aren't told apart.", "search": "The learned potential PET-MAD began 18 scans and 40 guesses with the bonds half made, and refined the lowest, which it also tried at 24 other places. Another learned potential climbed from 32 copies of the lowest tops. DFT tried 2 of the lowest paths, and a lower one may exist. Moves between sites and conformers are taken to be faster than the step. One calculator jumped between all these structures, which is the likely cause of any warning on its trajectory's energy.", "known_errors": ["Against 15 barriers of small molecules on Ru, Rh, Ir and NiAl, derived from measurements (three are those of functionals that match molecular beams, one of them RPBE), the mean absolute error was 0.41 eV (46% of the mean size) in rev-vdW-DF2, 0.50 (55%) in r²SCAN+rVV10, 0.35 (39%) in optB88-vdW and 0.16 (18%) in RPBE. On average rev-vdW-DF2 put the 7 from the gas 0.56 eV (77%) too low, the 5 splittings on the surface 0.29 eV (31%) too low and the 3 recombinations 0.28 eV (22%) too high. In rev-vdW-DF2, 29 differences between them of over 0.2 eV (0.87 on average) were 58% off, and 86% had the right sign. So rev-vdW-DF2 missed our pass mark (0.2 eV and 25%, with differences under 50% off and 85% right in sign). RPBE met it. Trends between faces are barely tested. No measured case had a halogen, a precursor or a large ligand, or was on Mo or a silicide.", "A random 162 steps were searched again on PET-MAD alone, about three times as hard and from another seed. In rev-vdW-DF2 its top was over 0.1 eV lower (about 14% of a typical barrier) in 24, and that much higher in 11. Only 10 of the lower ones were converged saddles that lead to the products, and those were at most 0.5 eV lower.", "As a test of the program alone, VASP made r²SCAN+rVV10 single points on the same structures for 1099 steps of smaller fragments without spin. Its barriers differed from our DFT code's by a mean 0.004 eV (0.6% of their mean size), and by at most 0.03."], "outcome": "The top is a saddle that was converged on DFT's forces, with a negative curvature along its mode. DFT relaxations from its two sides gave the structures before and after it. Those could stop at 0.05 eV/Å, so either may be a shelf and no true minimum.", "top_above_the_reactants_eV": {"rev-vdW-DF2": 0.48, "r²SCAN+rVV10": 0.43, "optB88-vdW": 0.46, "RPBE": 0.64, "range": "0.21 eV, 42% of their mean size (0.05 eV without RPBE)"}, "reaction_energy_eV": {"rev-vdW-DF2": 0.04, "r²SCAN+rVV10": -0.12, "optB88-vdW": 0.02, "RPBE": 0.21, "range": "0.33 eV, of values near zero (0.16 eV without RPBE)", "signs": "differ"}, "rates": {"about": "By transition-state theory, at kT/h over the highest in free energy of the top and the two sides, with no tunnelling, diffusion or count of equivalent paths. Where two fragments meet, a constant is per site, and is to be multiplied by both coverages. The adsorbate's atoms vibrate harmonically on a rigid slab, with imaginary modes and those under 50 cm⁻¹ raised to that, which understates the entropy of what is loosely bound.", "°C": [200, 300, 400], "forward": {"rev-vdW-DF2_zero_point_change_to_the_top_eV": -0.02, "rev-vdW-DF2_prefactor_over_the_top_at_300_°C_per_s": "3.8e+12", "log10_rate_constant_per_s": {"rev-vdW-DF2": [7.7, 8.6, 9.2], "r²SCAN+rVV10": [8.2, 9.0, 9.6], "optB88-vdW": [7.9, 8.8, 9.4], "RPBE": [6.0, 7.2, 8.0], "range": [2.2, 1.8, 1.6], "range_without_RPBE": [0.5, 0.4, 0.4]}}, "backward": {"rev-vdW-DF2_zero_point_change_to_the_top_eV": -0.01, "rev-vdW-DF2_prefactor_over_the_top_at_300_°C_per_s": "6.9e+12", "log10_rate_constant_per_s": {"rev-vdW-DF2": [8.3, 9.1, 9.6], "r²SCAN+rVV10": [7.0, 8.0, 8.8], "optB88-vdW": [8.2, 9.1, 9.6], "RPBE": [8.3, 9.1, 9.7], "range": [1.3, 1.1, 0.9], "range_without_RPBE": [1.3, 1.1, 0.8]}}}, "in_rev-vdW-DF2": {"apart": {"BHCl*": "B to 3 Cu; H to 1 Cu", "BH*": "B to 3 Cu", "Cl*": "Cl to 3 Cu"}, "along_the_path": {"before": {"eV_against_the_top_on_the_structures_mesh": -0.52, "parting_B1–Cl3_Å": 1.77, "bonded": "B to 3 Cu; H to 1 Cu"}, "top": {"eV_against_the_top_on_the_structures_mesh": 0.0, "parting_B1–Cl3_Å": 2.33, "bonded": "B to 3 Cu; Cl to 2 Cu"}, "after": {"eV_against_the_top_on_the_structures_mesh": -0.39, "parting_B1–Cl3_Å": 4.08, "bonded": "B to 3 Cu; Cl to 3 Cu"}}, "at_the_top": {"bonds_to_the_slab_Å": {"B1–Cu(s)": [2.02, 2.08, 2.12], "Cl3–Cu(s)": [2.46, 2.49]}, "own_bonds_Å": {"B1–H2": 1.2, "B1–Cl3": 2.33}, "bader_charge_e": -0.4, "bader_charges_e": {"B1": 0.63, "H2": -0.57, "Cl3": -0.47}, "work_function_eV": {"clean": 5.02, "with_it": 5.1}, "d_band_centre_of_the_bonded_atoms_when_clean_eV": -2.44, "largest_move_of_a_slab_atom_Å": 0.1, "wavenumbers_cm-1": "174i 63 127 201 276 448 482 762 2585", "structure_Å": "B1 0.00 0.00 1.48; H2 -0.36 0.02 2.62; Cl3 2.25 0.07 2.06; Cu(s) -0.10 -1.38 0.01; Cu(s) -1.32 0.87 0.07; Cu(s) 1.17 0.94 0.04; Cu(s) 2.49 -1.38 0.05"}}, "run_times": ["a search for a fragment's poses with the learned potential PET-MAD (67 atoms): 117 s on 16 vCPUs (AMD EPYC).", "a search for a step's saddles with the learned potential PET-MAD (67 atoms): 792 s on 16 vCPUs (Intel Xeon).", "rev-vdW-DF2 search for a saddle and its ends in our DFT code, with the learned potential PET-MAD choosing the steps (67 atoms): 444 s on 16 vCPUs (AMD EPYC).", "rev-vdW-DF2 relaxation of a slab in our DFT code (64 atoms): 33 s on 16 vCPUs (AMD EPYC).", "rev-vdW-DF2 single point on a slab in our DFT code, with a search for lower electronic states, 3 runs (64 to 67 atoms): 61 to 440 s each on 16 vCPUs (AMD EPYC, Intel Xeon).", "r²SCAN+rVV10 single point on a slab in our DFT code, with a search for lower electronic states, 2 runs (64 to 67 atoms): 156 to 253 s each on 16 vCPUs (AMD EPYC).", "optB88-vdW single point on a slab in our DFT code, with a search for lower electronic states, 2 runs (64 to 67 atoms): 51 to 62 s each on 16 vCPUs (AMD EPYC).", "RPBE single point on a slab in our DFT code, with a search for lower electronic states, 2 runs (64 to 67 atoms): 42 to 44 s each on 16 vCPUs (AMD EPYC).", "searches for saddles and their ends with a learned potential, and not DFT (67 atoms): 7 s on one shared H100.", "rev-vdW-DF2 force constants of an adsorbate by finite differences in our DFT code (67 atoms): 276 s on 16 vCPUs (AMD EPYC)."]}